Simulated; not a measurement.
{"formula": "Cs3Rb(SeO3)2", "space_group": "P-3m1", "property": "relaxed structure and formation energy", "method": {"name": "r²SCAN+rVV10", "program": "dft"}, "notes": ["A learned potential took the relaxation's first steps, and DFT finished it. No distortion of lower symmetry was looked for, except any that an order of spins or orbitals brings, so the crystal may be unstable against one.", "The hull is built from a list of measured and predicted phases of these elements, in the same method. Most of those were relaxed by a learned potential and then loosely by DFT, which in a few left the potential's cell as it was.", "A label such as Cs1 counts that element's sites, in the structure's order.", "The formation energy is relative to bcc Cs, bcc Rb, trigonal Se and O₂ molecules.", "Our list of phases has no other structure of this formula, so none was compared.", "The gap in r²SCAN+rVV10 is typically 20 to 30% too narrow, by our tests."], "values": {"formation_energy_eV_per_atom": -1.65, "energy_above_hull_meV_per_atom": 0, "cohesive_energy_eV_per_atom": 3.79, "band_gap_eV": 4.56, "gap_is_direct": false, "least_direct_gap_eV": 4.64, "density_g_per_cm3": 4.4, "volume_Å3_per_atom": 23.23, "magnetic_order": "none", "dimensions_of_bonding": 3, "is_polar": false, "nearest_neighbours_Å": {"Se–O": 1.7, "Rb–O": 2.78, "Cs–O": 3.07}, "neighbours": {"Cs1": "6 O at 3.07 Å [CsO₆ octahedron, angles 76 to 104°]", "Cs2": "9 O (6 at 3.28 and 3 at 3.29 Å), 5 Se (1 at 3.64, 3 at 3.92 and 1 at 4.11 Å) and 3 Rb at 3.91 Å", "Rb": "6 O at 2.78 Å [RbO₆ octahedron, angles 86 to 94°]", "Se": "3 O at 1.70 Å and 8 Cs at 3.64 to 4.11 Å", "O": "1 Se at 1.70 Å, 1 Rb at 2.78 Å and 4 Cs (1 at 3.07, 2 at 3.28 and 1 at 3.29 Å)"}, "shortest_distances_of_other_pairs_Å": {"Cs–Rb": 3.87}, "lowest_mixture_of_other_formulas": [{"formula": "Cs2SeO3", "space_group": "Pnma", "share_of_atoms": 0.5, "formation_energy_eV_per_atom": -1.641, "structure_is_by_analogy": true}, {"formula": "CsRbSeO3", "space_group": "P-3m1", "share_of_atoms": 0.5, "formation_energy_eV_per_atom": -1.65, "structure_is_from": "OQMD"}], "energy_above_that_mixture_meV_per_atom": -5}, "structure": {"cell": {"a": 6.447, "c": 7.745}, "sites": [["Cs", "1a", 0, 0, 0], ["Cs", "2d", "1/3", "2/3", 0.3447], ["Rb", "1b", 0, 0, 0.5], ["Se", "2d", "1/3", "2/3", 0.8143], ["O", "6i", 0.1959, 0.8041, 0.7212]], "relaxed_in": "r²SCAN+rVV10", "before_relaxation": {"source": "a calculated one from the Alexandria database", "space_group": "P-3m1", "cell": {"a": 6.635, "c": 7.98}, "sites": [["Cs", "1a", 0, 0, 0], ["Cs", "2d", "1/3", "2/3", 0.344], ["Rb", "1b", 0, 0, 0.5], ["Se", "2d", "1/3", "2/3", 0.8098], ["O", "6i", 0.1967, 0.8033, 0.7201]]}}, "notes_on_the_results": {"notes": ["The relaxed crystal is itself among the listed phases, one from Alexandria.", "No moments survive from a start with parallel spins.", "The band gap is indirect, from L to K. The least direct gap lies at A."], "on_the_method": {"known_error": "On compounds with a large volume per atom in our tests, it missed measured formation enthalpies by 0.06 eV per atom and volumes by 1.7% on average. Its competing phases and elements may have used any of our builds. Put on one zero, their energies agreed within 0.13 meV per atom in nine of ten, but about one magnetic run in fifty ended in another state."}}, "run_times": {"relaxation_and_ground_state": ["The learned potential PET-MAD, first guess at the structure, which DFT may not use (12 atoms): 20 s on 4 vCPUs (Intel Xeon).", "r²SCAN+rVV10 single point, 2 runs (12 atoms): 14 s (144 k-points) and 15 s (36 k-points, spin-polarised) on 4 vCPUs (Intel Xeon).", "r²SCAN+rVV10 relaxation (12 atoms, 36 k-points, 6 steps): 20 s on 4 vCPUs (Intel Xeon).", "r²SCAN+rVV10 single point with band energies, 2 runs (12 atoms, 36 k-points): 9 s (bands at 42 k-points) and 10 s (bands at 55 k-points) on 16 vCPUs (Intel Xeon).", "Together these used 9.7 vCPU-minutes."]}}